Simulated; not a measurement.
{"material": "amorphous Al₅₉Hf₂₆Si₁₅ oxynitride with 32% N", "nominal_atomic_percent": {"Al": 23.89, "Hf": 10.53, "N": 19.04, "O": 40.47, "Si": 6.07}, "how_its_cells_were_made": "The learned potential PET-MAD-S 1.6 cooled 6 melts of about 100 atoms (starting temperature 3900 to 4500 K) at 86 to 99 K/ps, with its pressure corrected to DFT's, to 45% of their starting temperature, and then to 300 K in a few ps. VASP, in r²SCAN+rVV10 without spin, then relaxed each glass's atoms and volume at 0 K. Springs kept the hot anions from pairing. So fast a quench leaves more disorder than a real glass has, and the composition may really crystallise or unmix.", "cell": "Number 5 of 6. One cell's values scatter about the glass's.", "atoms_in_the_cell": {"Al": 23, "Hf": 11, "N": 19, "O": 40, "Si": 6}, "structure": {"method": "A learned potential's quench, last relaxed in r²SCAN+rVV10 by our DFT code.", "cubic_cell_side_angstrom": 10.586, "positions_angstrom": {"Al": [[4.02, 0.49, 6.44], [2.13, 4.97, 2.71], [0.4, 2.68, 1.19], [8.41, 1.9, 10.17], [4.07, 7.78, 4.03], [8.87, 3.65, 7.36], [6.88, 8.65, 2.65], [0.74, 3.37, 4.51], [3.52, 5.3, 7.43], [2.63, 3.21, 10.47], [8.32, 1.02, 2.12], [6.33, 2.4, 6.31], [1.5, 0.93, 7.17], [3.77, 8.03, 7.02], [3.01, 9.71, 9.55], [9.03, 7.7, 5.1], [7.26, 6.65, 0.5], [5.11, 5.96, 2.65], [9.67, 5.69, 2.6], [9.63, 7.6, 0.15], [2.03, 9.64, 4.51], [8.04, 3.45, 4.08], [6.93, 4.16, 8.94]], "Hf": [[1.8, 7.9, 1.99], [6.17, 5.68, 6.08], [2.89, 0.35, 1.99], [5.92, 0.68, 3.75], [0.44, 10.48, 0.02], [5.8, 0.81, 0.43], [8.93, 0.87, 5.33], [0.65, 8.42, 8.15], [0.93, 5.08, 8.8], [6.7, 9.08, 6.17], [1.17, 6.75, 5.28]], "N": [[9.72, 1.42, 0.78], [3.33, 6.54, 2.62], [6.81, 10.35, 1.95], [6.83, 4.99, 10.55], [5.66, 4.24, 2.34], [5.72, 3.03, 7.99], [7.88, 8.15, 10.36], [2.24, 9.46, 0.65], [7.19, 2.37, 0.86], [0.26, 6.96, 9.47], [4.63, 1.54, 2.19], [10.36, 8.87, 1.28], [7.61, 1.75, 3.67], [2.85, 7.97, 5.4], [4.68, 1.78, 5.3], [0.68, 8.5, 3.8], [1.45, 10.53, 8.79], [3.0, 4.09, 8.78], [4.83, 6.57, 7.31]], "O": [[8.64, 9.44, 5.5], [0.77, 3.47, 2.7], [7.45, 7.2, 5.75], [9.73, 6.21, 4.32], [10.37, 7.71, 6.45], [3.14, 3.96, 1.39], [4.76, 9.54, 6.81], [1.73, 0.55, 3.47], [0.79, 6.04, 2.06], [1.82, 1.63, 0.73], [8.11, 2.25, 6.64], [2.41, 10.52, 6.01], [6.72, 3.88, 5.19], [7.56, 0.37, 9.77], [1.54, 4.99, 4.48], [8.93, 6.35, 1.18], [5.79, 9.06, 4.09], [8.31, 4.35, 2.53], [1.96, 2.61, 5.59], [9.64, 3.12, 4.8], [4.03, 4.31, 6.07], [7.63, 4.96, 7.48], [6.24, 7.15, 1.91], [3.35, 1.58, 7.71], [8.53, 8.27, 3.27], [7.32, 9.17, 7.95], [4.6, 10.19, 10.06], [9.7, 9.57, 9.15], [10.52, 0.91, 6.46], [4.19, 2.29, 10.14], [5.28, 6.45, 4.35], [2.75, 8.35, 8.42], [1.9, 6.08, 7.21], [8.5, 3.18, 9.05], [3.31, 9.21, 3.13], [6.72, 0.5, 5.76], [9.53, 0.11, 3.25], [10.48, 4.22, 7.45], [3.44, 3.56, 3.67], [0.88, 3.81, 10.45]], "Si": [[8.03, 9.41, 9.34], [3.51, 3.04, 5.23], [4.17, 2.77, 8.55], [9.92, 9.14, 2.89], [7.01, 3.98, 1.33], [4.34, 3.23, 2.32]]}}, "density": {"method": "The volume that VASP's r²SCAN+rVV10 gave after the learned potential's quench.", "known_error": "It was 4% from the measured density (root mean square) in 45 oxide glasses and dense films.", "g_per_cm3": 5.12}, "thermal_conductivity": {"method": "Calculated by the harmonic theory of Allen and Feldman, in r²SCAN+rVV10 without spin, by our plane-wave PAW DFT code. That relaxed the cell's atoms again at its volume, to 0.003 eV/Å, and found its force constants by perturbation theory, at 500 eV and Γ. They were interpolated to 4×4×4 wavevectors, with the long-ranged forces of the Born charges. A mode's diffusivity sums its couplings to the others by the heat flux, and we gave that sum's delta function a Gaussian's standard deviation of 1.5 meV, which is four spacings of the lower half of the modes. The modes have Bose–Einstein statistics, and the structure is frozen at every temperature. Anharmonicity, the long free paths of sound waves, any electrons' heat and a film's interfaces are left out.", "known_error": "It usually reads low, and it failed its check on films. For about 55 bulk oxide glasses at room temperature, it gave a median 0.8 of the measured value, and 0.65 to 1.1 for eight in ten. About a quarter of those were measured as diffusivities, which we multiplied by our own heat capacities. For 19 oxide and nitride films the median was 0.8 too, but that range was 0.5 to 1.6, and it predicted the changes between one laboratory's films no better than assuming none. In–Zn and In–Ga–Zn oxides read 0.45 to 0.75, and no oxide of Hf or Zr could be checked. Other temperatures are nearly unchecked, and the cold values can be much lower still, as Si₃N₄'s was at 100 K.", "at_300_k_w_per_m_k": 0.891, "along_x_y_and_z_at_300_k_w_per_m_k": [0.941, 0.898, 0.835], "by_temperature_w_per_m_k": {"100 K": 0.363, "150 K": 0.549, "200 K": 0.696, "250 K": 0.808, "300 K": 0.891, "400 K": 1.0, "500 K": 1.07, "600 K": 1.11}}, "dielectric_response": {"method": "Perturbation theory in r²SCAN+rVV10 by our DFT code, on a shifted 2×2×2 mesh, with the ions' part from the harmonic modes at Γ. One soft mode can dominate that part in a cell.", "known_error": "These weren't themselves checked against measurements. In 356 oxide cells both constants were a median 2% above those of a method in VASP, whose static constant erred by about 25% against measured oxides. That one was 1.6 to 1.8 times too high for five of nine films with much La or Zr, and only 0.4 to 0.6 of the four highest measured constants, those of Nb₂O₅, SrTa₂O₆, LaLuO₃ and a bismuth borate.", "electronic_dielectric_constant": 3.7, "static_dielectric_constant": 10.9, "mean_born_charges_e": {"Al": 2.83, "Hf": 4.28, "N": -2.46, "O": -2.13, "Si": 3.31}}, "run_times": ["r²SCAN+rVV10 relaxation, perturbation theory with a field and Allen–Feldman sums in our DFT code (99 atoms): 453 s on 16 vCPUs (AMD EPYC)."]}